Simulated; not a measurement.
{"formula": "Ca2FeZnN", "space_group": "P4/mmm", "property": "Bader charges", "method": {"name": "r²SCAN, with Bader's analysis of the density", "program": "our DFT code", "known_error": "In our tests on over 100 crystals, our DFT code's and VASP's mean charges of an element differed by 0.01 e in the median, and by about 0.3 e at most, in perchlorates, where our DFT code's match a calculation with all the electrons."}, "notes": ["A Bader charge is not an oxidation state: in a salt it's usually smaller, and in an alloy it also counts how the atoms share the space.", "Our own script averages the atoms' charges, and gives any maximum of the density on a bond between two like atoms of a non-metal or metalloid to those atoms.", "Electrons between the atoms, as in an electride, count as an atom's unless the density has a maximum there.", "The remaining notes are on the crystal's structure and ground state.", "r²SCAN can give a metal moments that are too large, or that the real one lacks, and can choose the wrong order.", "r²SCAN puts the magnetic metals Cr, Fe and Co too low in energy beside many of their compounds, so this crystal's energy above the hull may be too high."], "values": {"mean_charges_e": {"Ca": 1.34, "Fe": 0.18, "Zn": -1.17, "N": -1.7}, "mean_basin_volumes_Å3": {"Ca": 13.7, "Fe": 19.3, "Zn": 31.0, "N": 14.7}}, "structure": {"cell": {"a": 5.017, "c": 3.674}, "sites": [["Ca", "2e", 0, 0.5, 0.5], ["Fe", "1a", 0, 0, 0], ["Zn", "1c", 0.5, 0.5, 0], ["N", "1b", 0, 0, 0.5]], "relaxed_in": "r²SCAN", "starting_structure": "a calculated one from the Alexandria database"}, "ground_state": {"method": "r²SCAN", "program": "our DFT code", "energy_above_hull_meV_per_atom": 99, "magnetic_order": "antiferromagnetic"}, "run_times": {"this_property": ["Our DFT code, r²SCAN single point with Bader charges (10 atoms, 8×8×8 k-mesh, spin-polarised): 13 s on 16 vCPUs (AMD EPYC)."]}}